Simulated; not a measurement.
{"formula": "KH", "space_group": "Fm-3m", "property": "relaxed structure and ground state", "method": {"name": "r²SCAN", "program": "ABINIT 10.8.3", "in_general": "The crystal is relaxed with density functional theory in ABINIT, a plane-wave PAW code, using r²SCAN, a meta-GGA functional, with spin. DFT starts from a learned potential's guess (PET-MAD or PET-OMat) where that lies near the starting structure, and from the starting structure too where the guess goes far. A few collinear magnetic orders are tried wherever a moment survives, and the relaxation keeps the starting symmetry unless such an order lowers it. All this is at 0 K, for perfectly ordered crystals, without zero-point energy, spin–orbit coupling, a Hubbard U or long-range dispersion forces. ABINIT's PAW files are the JTH set, which was made with PBE."}, "values": {"volume_Å3_per_atom": 22.71, "density_g_per_cm3": 1.47, "formation_energy_eV_per_atom": -0.291, "band_gap_eV": 3.89, "least_direct_gap_eV": 3.89, "magnetic_order": "none"}, "structure": {"cell": {"a": 5.664}, "sites": [["K", "4a", 0, 0, 0], ["H", "4b", 0.5, 0.5, 0.5]], "relaxed_in": "r²SCAN", "starting_structure": "a measured one from the Crystallography Open Database", "before_relaxation": {"space_group": "Fm-3m", "cell": {"a": 5.7}, "sites": [["K", "4a", 0, 0, 0], ["H", "4b", 0.5, 0.5, 0.5]]}}, "measured": ["Measured at an unlisted temperature: a = 5.700 Å (Wyckoff, Crystal Structures, volume 1, 1963; COD 9008653). The relaxed volume is 1.9% smaller."], "notes_on_the_results": {"notes": ["Relaxed KH: space group Fm-3m, 2 atoms in the primitive cell, 22.71 Å³ per atom, 1.47 g/cm³", "Neighbours: K has 6 H at 2.83 Å [KH₆ octahedron]. H has 6 K at 2.83 Å.", "Formation energy: −0.291 eV per atom, from bcc K (space group Im-3m) and H₂ molecules.", "Magnetism: no moments survive from a start with parallel spins.", "Band gap (r²SCAN): 3.89 eV, direct, at L."]}, "run_times": {"this_calculation": ["ABINIT, r²SCAN single point (2 atoms, 5×5×5 k-mesh, spin-polarised, light settings): 29 s on 16 vCPUs (Intel Xeon).", "The learned potential PET-OMat, finite-difference Hessian to precondition DFT's relaxation, 2 runs (2 atoms): 9 to 10 s each on 4 vCPUs (Intel Xeon).", "ABINIT, r²SCAN relaxation, 2 runs (2 atoms, 3 steps): 46 s (5×5×5 k-mesh) and 55 s (432 k-points) on 16 vCPUs (Intel Xeon).", "ABINIT, r²SCAN single point with band energies (2 atoms, 6×6×6 k-mesh, bands at 55 k-points): 26 s on 16 vCPUs (Intel Xeon).", "Together these used 43 vCPU-minutes."]}}